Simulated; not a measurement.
{"formula": "Ba2Au3Ge", "space_group": "Pmm2", "property": "electric field gradients and quadrupole couplings", "method": {"name": "r²SCAN", "program": "dft", "known_error": "These runs use's own PAW data, which differ from the ground state's."}, "notes": ["The gradients are for atoms at rest. Vzz is the tensor's principal value of largest size. A coupling is the size of eQVzz/h, for the isotope's tabulated quadrupole moment Q (Stone, IAEA, INDC(NDS)-0833, 2021). A site's number counts its element's sites in the structure's order.", "Spin–orbit coupling is left out, which can move the gradients at and beside Au. In our tests it moved some heavy elements' by next to nothing, and Bi's in Bi₂Se₃ by over half."], "caution": "Some of these results are doubtful; see the notes after them.", "structure": {"cell": {"a": 4.442, "b": 4.698, "c": 8.107}, "sites": [["Ba", "1a", 0, 0, 0], ["Ba", "1b", 0, 0.5, 0.4883], ["Au", "1c", 0.5, 0, 0.3318], ["Au", "1c", 0.5, 0, 0.6848], ["Au", "1d", 0.5, 0.5, 0.1352], ["Ge", "1d", 0.5, 0.5, 0.81]], "relaxed_in": "r²SCAN", "starting_structure": "a calculated one from the Alexandria database"}, "values": {"sites": {"Ba1": {"Vzz_1e21_V_per_m2": -4.35, "asymmetry": 0.92, "isotope": "137Ba", "quadrupole_coupling_size_MHz": 24.8, "highest_NQR_line_MHz": 14.1}, "Ba2": {"Vzz_1e21_V_per_m2": -7.13, "asymmetry": 0.99, "isotope": "137Ba", "quadrupole_coupling_size_MHz": 40.7, "highest_NQR_line_MHz": 23.4}, "Au1": {"Vzz_1e21_V_per_m2": 37.3, "asymmetry": 0.29, "Vzz_axis": "along a", "isotope": "197Au", "quadrupole_coupling_size_MHz": 493, "highest_NQR_line_MHz": 250}, "Au2": {"Vzz_1e21_V_per_m2": -42.7, "asymmetry": 0.84, "Vzz_axis": "along b", "isotope": "197Au", "quadrupole_coupling_size_MHz": 565, "highest_NQR_line_MHz": 314}, "Au3": {"Vzz_1e21_V_per_m2": 38.4, "asymmetry": 0.87, "Vzz_axis": "along a", "isotope": "197Au", "quadrupole_coupling_size_MHz": 507, "highest_NQR_line_MHz": 284}, "Ge": {"Vzz_1e21_V_per_m2": 4.24, "asymmetry": 0.87, "isotope": "73Ge", "quadrupole_coupling_size_MHz": 20.1, "highest_NQR_line_MHz": 3.14}}}, "ground_state": {"method": "r²SCAN", "program": "dft", "energy_above_hull_meV_per_atom": 46, "magnetic_order": "none"}, "notes_on_the_results": {"notes": ["By Löwdin's projections in the DFT code, Au1's d orbitals hold 9.74 electrons, and dxy + dx²−y² − (dxz + dyz)/2 − dz² is +0.01, with z along the axis of Vzz; Au2's d orbitals hold 9.65 electrons, and dxy + dx²−y² − (dxz + dyz)/2 − dz² is +0.09, with z along the axis of Vzz; Au3's d orbitals hold 9.70 electrons, and dxy + dx²−y² − (dxz + dyz)/2 − dz² is −0.02, with z along the axis of Vzz. These counts move charge from anions to cations, so they compare only between sites with like neighbours, and to about 0.03 electron. A positive imbalance makes Vzz more positive, but uneven p orbitals, which aren't counted, often outweigh it.", "The gradient at Au1, Au2 and Au3 is less sure than the known error says. Those of linear gold(I) were 11 to 38% too small, and those of square-planar gold(III) up to 1.9 mm/s off, most of all where the measured one is near zero.", "At Ba1, Ba2 and Ge, a coarser mesh of k-points may change the gradient by up to a quarter, or by 0.04 × 10²¹ V/m² where it is small.", "Where the asymmetry is near 1, Vzz's sign and axis say little."]}, "run_times": {"this_property": ["r²SCAN single point with electric field gradients (6 atoms, 2,366 k-points): 97 s on 4 vCPUs (Intel Xeon).", "r²SCAN single point with electric field gradients on a coarser k-mesh as a check (6 atoms, 1,100 k-points): 30 s on 4 vCPUs (Intel Xeon).", "r²SCAN single point (6 atoms, 540 k-points): 46 s on 4 vCPUs (AMD EPYC).", "Together these used 12 vCPU-minutes."]}}